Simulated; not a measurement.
{"formula": "CaP4O11", "space_group": "Cmce", "property": "refractive index and optical absorption", "method": {"name": "r²SCAN by independent particles, moved to HSE06's gap, without excitons, local fields, phonons or spin–orbit coupling", "program": "dft", "known_error": "In our tests on 54 crystals with direct gaps over 1.2 eV, it missed the refractive index measured below the gap by 3% on average, while Abbe numbers were about a quarter too high, and absorption near the edge was often only half the measured."}, "notes": ["The onsets share the error of HSE06's gap. In our tests on 19 crystals other than halides to which it gave over 6 eV, HSE06 missed the measured gap, mostly an edge of absorption, by 0.65 eV on average, and was usually too narrow.", "The remaining notes are on the crystal's structure and ground state.", "The gap in r²SCAN is typically 20 to 30% too narrow, by our tests."], "values": {"refractive_index_at_long_wavelengths": 1.5, "electronic_permittivity": 2.25, "refractive_index_at_589_nm": 1.51, "refractive_index_at_589_nm_by_polarisation": {"along a": 1.49, "along b": 1.52, "along c": 1.51}, "birefringence_at_long_wavelengths": 0.027, "birefringence_at_589_nm": 0.027, "abbe_number": 80, "onset_of_direct_absorption_at_1_per_μm_eV": 8.24, "onset_above_band_gap_eV": 0.83, "onset_of_direct_absorption_at_10_per_μm_eV": 9.3, "direct_absorption_at_589_nm_per_μm": 0, "efficiency_of_an_ideal_solar_cell_0.5_μm_thick_by_direct_absorption_percent": 0.0}, "measured": ["Measured on CaP4O11 (phase not stated): refractive index 1.47 (at 589 nm, least principal value).", "Measured on CaP4O11 (phase not stated): refractive index 1.497 (at 589 nm, middle principal value).", "Measured on CaP4O11 (phase not stated): refractive index 1.499 (at 589 nm, greatest principal value)."], "structure": {"cell": {"a": 12.715, "b": 12.182, "c": 12.708}, "sites": [["Ca", "8f", 0, 0.2335, 0.0281], ["P", "8d", 0.1792, 0, 0], ["P", "8f", 0, 0.094, 0.2876], ["P", "16g", 0.1736, 0.0619, 0.6622], ["O", "8e", 0.25, 0.3905, 0.25], ["O", "8f", 0, 0.1339, 0.3969], ["O", "8f", 0, 0.1667, 0.1958], ["O", "16g", 0.0979, 0.0096, 0.2697], ["O", "16g", 0.1251, 0.1047, 0.9788], ["O", "16g", 0.1266, 0.1502, 0.601], ["O", "16g", 0.2386, 0.0238, 0.403]], "relaxed_in": "r²SCAN", "starting_structure": "a calculated one from the Materials Project"}, "ground_state": {"method": "r²SCAN", "program": "dft", "energy_above_hull_meV_per_atom": 0, "magnetic_order": "none"}, "notes_on_the_results": {"notes": ["Every transition is moved up by 1.14 eV, which makes the least direct gap 7.41 eV, as in HSE06. That is also its band gap.", "The transition across r²SCAN's least direct gap, at Γ, is forbidden or nearly so: its Kane energy 2|p|²/m is under 0.01 eV. The first transition at that point whose mean Kane energy is 1 eV or more lies 0.83 eV higher.", "Direct absorption that is under 1 per μm, but can still matter in a thick piece, begins at the least direct gap of 7.41 eV.", "Some polarisation reaches 1 per μm at 8.23 eV, and at 8.40 eV all of them do, a spread of 0.17 eV. By axis, it is first reached at 8.23 eV along a, 8.40 eV along b and 8.23 eV along c.", "Up to 14 eV, the mean ε₂, smoothed by 0.1 eV, has a peak of 3.3 at 10.8 eV."]}, "run_times": {"this_property": ["HSE06 single point with band energies (64 atoms, 8 k-points, bands at 3 k-points): 40 s on 32 vCPUs (Intel Xeon).", "r²SCAN single point with independent-particle optics (64 atoms, 32 k-points, 429 bands, k·p interpolation between the k-points): 2.1 min on 16 vCPUs (Intel Xeon).", "r²SCAN single point with independent-particle optics (64 atoms, 32 k-points, 1 k-point for the optics, 157 empty bands): 87 s on 16 vCPUs (Intel Xeon).", "Together these used 79 vCPU-minutes."]}}